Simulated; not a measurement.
{"formula": "Y3SbTe2", "space_group": "P-3m1", "property": "plasma frequency and Fermi velocity", "method": {"name": "r²SCAN+rVV10", "program": "The DFT code and BoltzTraP2 26.3.1", "known_error": "In our tests on 28 metals, its plasma frequencies missed the measured ones by 13% in the median and were mostly too high, most of all in the magnets Fe and FeSn, at 1.7 and 2.6 times the measured."}, "notes": ["BoltzTraP2 interpolated the bands from 2234 irreducible k-points. The sums over the Fermi surface are at 300 K, without spin–orbit coupling. The plasma frequency is Drude's, unscreened. All electrons are taken to have one mean free path λ, which isn't calculated. Correlations that make electrons heavier are left out."], "structure": {"cell": {"a": 4.354, "c": 10.658}, "sites": [["Y", "1a", 0, 0, 0], ["Y", "2d", "1/3", "2/3", 0.34], ["Sb", "1b", 0, 0, 0.5], ["Te", "2d", "1/3", "2/3", 0.833]], "relaxed_in": "r²SCAN+rVV10", "starting_structure": "a calculated one from the Open Quantum Materials Database"}, "values": {"plasma_frequency_eV": 4.86, "rms_fermi_velocity_1e5_m_per_s": 7.46, "resistivity_times_mean_free_path_1e-16_ohm_m2": 16.3, "lowest_plasma_frequency_eV": 4.78, "highest_plasma_frequency_eV": 4.9, "resistivity_times_mean_free_path_along_best_axis_1e-16_ohm_m2": 16.1, "resistivity_times_mean_free_path_along_worst_axis_1e-16_ohm_m2": 16.7}, "ground_state": {"method": "r²SCAN+rVV10", "program": "dft", "energy_above_hull_meV_per_atom": 14, "magnetic_order": "none"}, "notes_on_the_results": {"notes": ["The plasma frequency is 4.90 eV in the ab plane and 4.78 along c, with a root mean square of 4.86. On their own k-mesh, these sums have 0.47 states per eV and atom at the Fermi level.", "The resistivity times λ is 16.1 × 10⁻¹⁶ Ω m² in the ab plane and 16.7 along c, with a harmonic mean of 16.3.", "The remaining notes are on the crystal's structure and ground state.", "Another structure of this formula, one from Alexandria in space group Immm, lies 9 meV per atom below the crystal."]}, "run_times": {"this_property": ["r²SCAN+rVV10 single point with band energies (6 atoms, 243 k-points, bands at 60 k-points): 10 s on 4 vCPUs (Intel Xeon).", "r²SCAN+rVV10 single point with band energies, 8 runs (6 atoms, 243 k-points): from 5 s (bands at 320 k-points) to 32 s (bands at 2,234 k-points) on 16 vCPUs, summing to 90 s.", "BoltzTraP2, band interpolation and Boltzmann transport, 5 runs (6 atoms): from 7 s (4 bands, 60 irreducible k-points) to 30 s (6 bands, 2,234 irreducible k-points) on 4 vCPUs (Intel Xeon), summing to 61 s.", "Together these used 29 vCPU-minutes."]}}